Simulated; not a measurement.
{"formula": "TiNiRh4Zn2", "space_group": "P4/mmm", "property": "relaxed structure and formation energy", "method": {"name": "r²SCAN", "program": "dft", "known_error": "On magnetic metals in our tests, it missed measured formation enthalpies by 0.08 eV per atom and volumes by 2% on average. Its competing phases and elements may have used any of our builds. Put on one zero, their energies agreed within 0.13 meV per atom in nine of ten, but about one magnetic run in fifty ended in another state."}, "notes": ["A learned potential took the relaxation's first steps, and DFT finished it. No distortion of lower symmetry was looked for, except any that an order of spins or orbitals brings, so the crystal may be unstable against one.", "The hull is built from a list of measured and predicted phases of these elements, in the same method. Most of those were relaxed by a learned potential and then loosely by DFT, which in a few left the potential's cell as it was.", "In our tests the cohesive energies of 22 transition metals missed by 0.4 eV per atom on average, and a compound carries its elements' errors in proportion.", "The states at the Fermi level are averaged over about 0.1 eV.", "A label such as Zn1 counts that element's sites, in the structure's order.", "The formation energy is relative to ω-Ti (lower in r²SCAN than its usual form), ferromagnetic fcc Ni, fcc Rh and hcp Zn.", "Our list of phases has no other structure of this formula, so none was compared.", "r²SCAN can give a metal moments that are too large, or that the real one lacks, and can choose the wrong order."], "structure": {"cell": {"a": 4.229, "c": 5.969}, "sites": [["Ti", "1a", 0, 0, 0], ["Ni", "1d", 0.5, 0.5, 0.5], ["Rh", "4i", 0, 0.5, 0.2549], ["Zn", "1b", 0, 0, 0.5], ["Zn", "1c", 0.5, 0.5, 0]], "relaxed_in": "r²SCAN", "before_relaxation": {"source": "a calculated one from the Open Quantum Materials Database", "space_group": "P4/mmm", "cell": {"a": 4.264, "c": 6.023}, "sites": [["Ti", "1a", 0, 0, 0], ["Ni", "1d", 0.5, 0.5, 0.5], ["Rh", "4i", 0, 0.5, 0.2528], ["Zn", "1b", 0, 0, 0.5], ["Zn", "1c", 0.5, 0.5, 0]]}}, "values": {"formation_energy_eV_per_atom": -0.536, "energy_above_hull_meV_per_atom": 30, "cohesive_energy_eV_per_atom": 4.79, "band_gap_eV": 0.0, "states_at_fermi_level_per_eV_per_atom": 0.22, "unenhanced_sommerfeld_coefficient_mJ_per_K2_per_mol_of_atoms": 0.51, "density_g_per_cm3": 10.09, "volume_Å3_per_atom": 13.34, "magnetic_order": "ferromagnetic", "kind_of_order_is_decided_in_this_method": true, "net_moment_μB_per_formula_unit": 2.2, "dimensions_of_bonding": 3, "is_polar": false, "nearest_neighbours_Å": {"Ni–Rh": 2.57, "Rh–Zn": 2.57, "Ti–Rh": 2.6}, "neighbours": {"Ti": "8 Rh at 2.60 Å and 6 Zn (2 at 2.98 and 4 at 2.99 Å)", "Ni": "8 Rh at 2.57 Å and 6 Zn (2 at 2.98 and 4 at 2.99 Å)", "Rh": "2 Ni at 2.57 Å, 4 Zn (2 at 2.57 and 2 at 2.60 Å), 2 Ti at 2.60 Å and 6 Rh (1 at 2.93, 4 at 2.99 and 1 at 3.04 Å)", "Zn1": "8 Rh at 2.57 Å, 2 Ti at 2.98 Å and 4 Ni at 2.99 Å", "Zn2": "8 Rh at 2.60 Å, 2 Ni at 2.98 Å and 4 Ti at 2.99 Å"}, "lowest_mixture_of_other_formulas": [{"formula": "TiRh4Zn3", "space_group": "P4/mmm", "share_of_atoms": 0.667, "formation_energy_eV_per_atom": -0.679, "structure_is_from": "OQMD"}, {"formula": "TiRh3", "space_group": "Pm-3m", "share_of_atoms": 0.125, "formation_energy_eV_per_atom": -0.671, "structure_is_from": "the Materials Project"}, {"formula": "Ni", "share_of_atoms": 0.125}, {"formula": "TiRh7", "space_group": "Fm-3m", "share_of_atoms": 0.083, "formation_energy_eV_per_atom": -0.354, "structure_is_from": "Alexandria"}], "energy_above_that_mixture_meV_per_atom": 30}, "notes_on_the_results": {"notes": ["Its electrons could fill whole bands, but these overlap the next by at least 1.24 eV."]}, "run_times": {"relaxation_and_ground_state": ["The learned potential PET-OMat, first guess at the structure, which DFT may not use (8 atoms): 29 s on 4 vCPUs (Intel Xeon).", "r²SCAN single point, 10 runs: from 6 s (8 atoms, 294 k-points, light settings) to 23 s (16 atoms, 147 k-points, spin-polarised, light settings) on 4 vCPUs (AMD EPYC), summing to 2.4 min.", "r²SCAN single point, 4 runs (spin-polarised): from 11 s (16 atoms, 150 k-points, light settings) to 42 s (16 atoms, 432 k-points) on 16 vCPUs, summing to 86 s.", "r²SCAN relaxation, 3 runs (spin-polarised): from 7 s (8 atoms, 384 k-points, 5 steps) to 25 s (16 atoms, 432 k-points, 4 steps) on 16 vCPUs (AMD EPYC), summing to 45 s.", "r²SCAN single point with band energies (8 atoms, 810 k-points, bands at 207 k-points, spin-polarised): 12 s on 16 vCPUs (AMD EPYC).", "Together these used 50 vCPU-minutes."]}}